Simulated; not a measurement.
{"material": "TiAl on Ga₂AsSb(001)", "family": "semiconductors under one contact", "design": {"semiconductor": "Ga2AsSb", "face": "(001)", "contact": "TiAl"}, "name": "TiAl on Ga₂AsSb(001)", "semiconductor": "Ga2AsSb", "semiconductor_face": "(001)", "contact": "TiAl", "contact_structure": "L1₀", "contact_space_group": "P4/mmm", "spin": "none, so any magnetic order is left out", "terminating_element": null, "segregated_element": null, "method": "Periodic cells of alternating semiconductor and contact, each with two interfaces and its own orientation of the contact, which takes the strain. The learned potential PET-MAD chose each cell's endings and arrangement. Our DFT code then relaxed all but the semiconductor's middle in r²SCAN (PAW, 480 eV). A barrier joins r²SCAN's Fermi level to the bulk's HSE06 band edges through the electrostatic potential in that middle, with spin–orbit coupling in the valence edge. It and the interface energy are means of the cell's two interfaces. The interface energy is against the bulk semiconductor and the strained contact, whose strain energy is the learned potential's, at the chemical potentials given, and against the pure element for any added atoms. A relaxation has settled once its forces are under 0.12 eV/Å and the next step promises under 0.03 eV, or once they are under 0.35 eV/Å and two steps have gained under 0.03 eV.", "check_against_measurements": {"summary": "The calculated electron barriers were compared with 84 published values, for cleanly laid metals and a few silicides on 16 semiconductors, and their difference between two semiconductors under one contact was 0.42 eV off (root mean square), or 0.38 eV without two partly finished cases. Diamond, SiC, GaN and ZnO were then set aside, as their barriers had been 0.6 to 1.2 eV off in separate checks of changing the contact, and on the other eleven it was 0.30 eV off, against 0.58 eV for predicting none, with barriers that were 0.16 eV too low on average, and nearly 0.4 eV on ZnS, ZnTe and CdTe. The difference between two contacts on one III–V crystal was worse than predicting none, and so was that between two nitrides or other such compounds on Si or Ge. On Ge, counting a later comparison, six of the seven contacts that were calculated under 0.35 eV measure 0.49 to 0.60. The ordered alloys, InAs, GaSb, AlSb, AlP, BP, BAs, BeTe, CdSe, the polar faces of CdS, compound contacts on any of these but Si and Ge, hole barriers, interface energies and the effect of changing the face are unchecked.", "properties": {"electron barrier": {"bar": "missed, with an error in a change of 0.42 eV, against a bar of 0.40 and 1.50 for predicting no change, once two partly finished cases are counted", "least_change_taken_as_resolved": "0.45 eV"}}, "failed": {"a barrier's change between two contacts on one III–V crystal": "an error in a change of 0.22 eV, against a bar of 0.40 and 0.17 for predicting no change", "a barrier's change between two nitrides or other such compounds on Si or Ge": "an error in a change of 0.36 eV, against a bar of 0.40 and 0.26 for predicting no change"}}, "notes": ["arsenic's chemical potential is against its layers as r²SCAN relaxed them, which lie much further apart than in grey arsenic", "every interface is clean and at 0 K; the search lets the outer 3 to 4 Å of each crystal mix, which for a reactive metal can take up most or all of the contact, as that may be only 11 Å thick", "the search is short and can miss the lowest arrangement, and the barriers have no image lowering or band bending", "the k-mesh is shifted to leave out the zone's centre, so states at a band's very edge aren't sampled; a negative barrier means that the Fermi level lies in the band, and its size is rough", "VASP supplied the band edges' small steps from the k-mesh to the true extrema, and the spin–orbit shift", "Ga₂AsSb is an ordered crystal, which stands for the alloy with equal parts", "a parent compound's calculated gap is 0.2 to 0.4 eV too narrow, so this crystal's is probably narrower than the real alloy's"], "caution": "Some of these results are doubtful; see the notes after them.", "electron_barrier_eV": 0.13, "hole_barrier_eV": 0.28, "hse06_band_gap_eV": 0.41, "interface_energy_J_per_m2": 0.33, "values_are": "means over the cells", "cells_without_a_result": 0, "barrier_standard_error_eV": 0.13, "barrier_standard_error_is": "from the difference between a cell's two interfaces", "chemical_potentials_against_the_elements_eV": {"Ga": -0.2, "As": -0.41, "Sb": -0.41, "Ti": -0.45, "Al": -0.45}, "cells": [{"contact_face": "(110)", "contact_strains_percent": [2.7, -1.0], "area_angstrom2": 69.7, "formula": "Al24As20Ga34Sb16Ti31", "electron_barrier_eV": 0.14, "hole_barrier_eV": 0.27, "interface_energy_J_per_m2": 0.13, "rough_electron_barriers_at_the_semiconductors_upper_and_lower_faces_from_the_field_in_its_middle_eV": [0.08, 0.2], "depth_of_the_deepest_atom_whose_bonding_differs_from_the_bulks_angstrom": 4.2, "k_mesh": [4, 4, 1], "largest_force_eV_per_angstrom": 0.104, "relaxation_settled": true, "thickest_mixed_layer_angstrom": 0.5, "contact_atoms": 55, "contact_atoms_over_3.6_angstrom_from_the_semiconductors": 30, "structure_from_the_learned_potential": {"lattice_angstrom": [[8.351, 0.0, 0.0], [0.0, 8.351, 0.0], [3.492, -2.455, 37.796]], "species": ["Ti", "Ti", "Ti", "Ti", "Ti", "Ti", "Al", "Al", "Al", "Al", "Al", "Al", "Ti", "Ti", "Ti", "Ti", "Ti", "Ti", "As", "As", "As", "As", "Ga", "Ga", "Ga", "Ga", "Ga", "Ga", "Sb", "Sb", "Sb", "Sb", "Ga", "Ga", "Ga", "Ga", "As", "As", "As", "As", "Ga", "Ga", "Ga", "Ga", "Sb", "Sb", "Sb", "Sb", "Ga", "Ga", "Ga", "Ga", "As", "As", "As", "As", "Ga", "Ga", "Ga", "Ga", "Sb", "Sb", "Sb", "Sb", "Ga", "Ga", "Ga", "Ga", "As", "As", "As", "As", "Ga", "Ga", "Ga", "Ga", "Sb", "Sb", "Sb", "Sb", "Ga", "Ga", "Ga", "Ga", "Ti", "As", "As", "As", "As", "Ti", "Ti", "Ti", "Ti", "Ti", "Ti", "Al", "Al", "Al", "Al", "Al", "Al", "Ti", "Ti", "Ti", "Ti", "Ti", "Ti", "Al", "Al", "Al", "Al", "Al", "Al", "Ti", "Ti", "Ti", "Ti", "Ti", "Ti", "Al", "Al", "Al", "Al", "Al", "Al"], "cartesian_positions_angstrom": [[4.878, 2.085, -16.117], [4.878, 6.26, -16.116], [7.648, 6.26, -16.113], [7.648, 2.085, -16.113], [2.088, 6.26, -16.102], [2.088, 2.085, -16.102], [3.482, 8.348, -14.797], [0.692, 4.172, -14.796], [0.692, 8.348, -14.796], [3.481, 4.172, -14.797], [6.262, 8.348, -14.748], [6.262, 4.172, -14.748], [4.905, 2.087, -13.296], [4.905, 6.263, -13.295], [7.62, 6.263, -13.29], [7.62, 2.088, -13.29], [2.086, 6.264, -13.206], [2.086, 2.088, -13.206], [0.573, 8.354, -12.238], [0.573, 4.178, -12.238], [3.596, 0.003, -12.236], [3.596, 4.178, -12.236], [6.259, 8.348, -11.99], [6.259, 4.172, -11.99], [2.091, 6.263, -10.549], [2.092, 2.087, -10.549], [6.264, 2.084, -10.477], [6.264, 6.26, -10.477], [0.008, 6.267, -8.878], [0.008, 2.091, -8.879], [4.171, 6.266, -8.875], [4.172, 2.089, -8.875], [-0.01, 0.003, -7.292], [-0.01, 4.179, -7.292], [4.185, 0.002, -7.289], [4.185, 4.177, -7.29], [6.264, 8.351, -5.906], [6.264, 4.176, -5.906], [2.088, 0.0, -5.906], [2.088, 4.176, -5.906], [6.264, 6.264, -4.532], [6.264, 2.088, -4.532], [2.088, 6.264, -4.532], [2.088, 2.088, -4.532], [8.351, 6.264, -2.952], [0.0, 2.088, -2.952], [4.176, 6.264, -2.952], [4.176, 2.088, -2.952], [0.0, 0.0, -1.374], [0.0, 4.176, -1.374], [4.176, 0.0, -1.374], [4.176, 4.176, -1.374], [6.264, 8.351, -0.0], [6.264, 4.176, -0.0], [2.088, 0.0, -0.0], [2.088, 4.176, -0.0], [6.264, 6.264, 1.374], [6.264, 2.088, 1.374], [2.088, 6.264, 1.374], [2.088, 2.088, 1.374], [8.351, 6.264, 2.953], [0.0, 2.088, 2.953], [4.176, 6.264, 2.953], [4.176, 2.088, 2.953], [0.0, 0.0, 4.532], [0.0, 4.176, 4.532], [4.176, 0.0, 4.532], [4.176, 4.176, 4.532], [6.264, 8.351, 5.905], [6.264, 4.176, 5.905], [2.088, 0.0, 5.905], [2.088, 4.176, 5.905], [6.266, 6.265, 7.317], [6.31, 2.081, 7.27], [2.084, 6.265, 7.317], [2.038, 2.081, 7.27], [-0.002, 2.349, 8.868], [4.174, 1.87, 8.836], [8.351, 6.532, 8.878], [4.175, 6.127, 8.992], [0.006, 0.343, 10.563], [0.007, 4.509, 10.546], [4.179, 3.666, 10.687], [4.189, 8.446, 10.8], [4.18, 5.994, 11.718], [6.687, 1.694, 12.18], [1.671, 1.694, 12.18], [1.66, 5.903, 12.21], [6.702, 5.905, 12.216], [0.008, 3.822, 13.132], [0.007, 7.962, 13.166], [2.826, 3.762, 13.263], [5.541, 3.762, 13.266], [2.831, 8.034, 13.301], [5.533, 8.034, 13.304], [4.184, 5.89, 14.639], [1.392, 1.713, 14.746], [6.975, 1.713, 14.746], [4.183, 1.726, 14.74], [1.4, 5.881, 14.764], [6.969, 5.882, 14.767], [0.009, 3.796, 16.054], [0.009, 7.983, 16.06], [2.796, 3.81, 16.093], [5.573, 3.81, 16.094], [2.797, 7.976, 16.1], [5.572, 7.977, 16.102], [6.975, 5.889, 17.498], [6.972, 1.717, 17.494], [1.394, 5.889, 17.497], [1.398, 1.716, 17.494], [4.185, 5.889, 17.484], [4.185, 1.718, 17.496], [0.012, 3.804, 18.879], [0.012, 7.98, 18.878], [2.794, 3.807, 18.886], [2.795, 7.978, 18.884], [5.576, 3.807, 18.887], [5.576, 7.978, 18.886], [6.97, 5.891, 20.263], [6.969, 1.716, 20.262], [1.401, 5.891, 20.272], [1.402, 1.716, 20.27], [4.189, 5.891, 20.265], [4.188, 1.716, 20.266]]}, "structure_relaxed_in_r2scan": {"lattice_angstrom": [[8.351, 0.0, 0.0], [0.0, 8.351, 0.0], [3.488, -2.439, 37.756]], "species": ["Ti", "Ti", "Ti", "Ti", "Ti", "Ti", "Al", "Al", "Al", "Al", "Al", "Al", "Ti", "Ti", "Ti", "Ti", "Ti", "Ti", "As", "As", "As", "As", "Ga", "Ga", "Ga", "Ga", "Ga", "Ga", "Sb", "Sb", "Sb", "Sb", "Ga", "Ga", "Ga", "Ga", "As", "As", "As", "As", "Ga", "Ga", "Ga", "Ga", "Sb", "Sb", "Sb", "Sb", "Ga", "Ga", "Ga", "Ga", "As", "As", "As", "As", "Ga", "Ga", "Ga", "Ga", "Sb", "Sb", "Sb", "Sb", "Ga", "Ga", "Ga", "Ga", "As", "As", "As", "As", "Ga", "Ga", "Ga", "Ga", "Sb", "Sb", "Sb", "Sb", "Ga", "Ga", "Ga", "Ga", "Ti", "As", "As", "As", "As", "Ti", "Ti", "Ti", "Ti", "Ti", "Ti", "Al", "Al", "Al", "Al", "Al", "Al", "Ti", "Ti", "Ti", "Ti", "Ti", "Ti", "Al", "Al", "Al", "Al", "Al", "Al", "Ti", "Ti", "Ti", "Ti", "Ti", "Ti", "Al", "Al", "Al", "Al", "Al", "Al"], "cartesian_positions_angstrom": [[4.866, 2.09, -16.096], [4.866, 6.273, -16.095], [7.658, 6.268, -16.092], [7.658, 2.096, -16.091], [2.086, 6.271, -16.059], [2.086, 2.092, -16.058], [3.478, 8.357, -14.772], [0.693, 4.182, -14.775], [0.692, 8.358, -14.773], [3.479, 4.182, -14.777], [6.263, 8.357, -14.737], [6.262, 4.182, -14.738], [4.883, 2.095, -13.294], [4.883, 6.268, -13.293], [7.639, 6.269, -13.291], [7.639, 2.095, -13.292], [2.086, 6.27, -13.156], [2.086, 2.094, -13.158], [0.578, 8.357, -12.236], [0.578, 4.182, -12.239], [3.592, 0.007, -12.235], [3.594, 4.181, -12.243], [6.261, 8.357, -12.022], [6.262, 4.181, -12.021], [2.086, 6.268, -10.51], [2.086, 2.093, -10.51], [6.263, 2.093, -10.53], [6.263, 6.269, -10.53], [-0.011, 6.268, -8.892], [-0.011, 2.091, -8.892], [4.185, 6.267, -8.893], [4.185, 2.091, -8.894], [-0.009, 0.003, -7.292], [-0.009, 4.179, -7.293], [4.184, 0.003, -7.293], [4.184, 4.179, -7.293], [6.264, 8.351, -5.906], [6.264, 4.176, -5.906], [2.088, 0.0, -5.906], [2.088, 4.176, -5.906], [6.264, 6.264, -4.532], [6.264, 2.088, -4.532], [2.088, 6.264, -4.532], [2.088, 2.088, -4.532], [8.351, 6.264, -2.952], [0.0, 2.088, -2.952], [4.176, 6.264, -2.952], [4.176, 2.088, -2.952], [0.0, 0.0, -1.374], [0.0, 4.176, -1.374], [4.176, 0.0, -1.374], [4.176, 4.176, -1.374], [6.264, 8.351, -0.0], [6.264, 4.176, -0.0], [2.088, 0.0, -0.0], [2.088, 4.176, -0.0], [6.264, 6.264, 1.374], [6.264, 2.088, 1.374], [2.088, 6.264, 1.374], [2.088, 2.088, 1.374], [8.351, 6.264, 2.953], [0.0, 2.088, 2.953], [4.176, 6.264, 2.953], [4.176, 2.088, 2.953], [0.0, 0.0, 4.532], [0.0, 4.176, 4.532], [4.176, 0.0, 4.532], [4.176, 4.176, 4.532], [6.264, 8.351, 5.905], [6.264, 4.176, 5.905], [2.088, 0.0, 5.905], [2.088, 4.176, 5.905], [6.239, 6.263, 7.312], [6.28, 2.081, 7.276], [2.109, 6.263, 7.313], [2.07, 2.081, 7.277], [-0.001, 2.283, 8.851], [4.176, 1.881, 8.88], [8.349, 6.461, 8.854], [4.174, 6.118, 8.998], [0.004, 0.246, 10.52], [0.003, 4.426, 10.517], [4.183, 3.69, 10.728], [4.184, 8.403, 10.793], [4.183, 5.998, 11.785], [6.724, 1.742, 12.211], [1.641, 1.741, 12.208], [1.659, 5.935, 12.235], [6.705, 5.936, 12.235], [0.006, 3.861, 13.115], [0.006, 8.005, 13.13], [2.822, 3.79, 13.251], [5.542, 3.792, 13.249], [2.824, 8.082, 13.275], [5.539, 8.082, 13.274], [4.181, 5.923, 14.633], [1.4, 1.743, 14.74], [6.967, 1.743, 14.74], [4.182, 1.755, 14.732], [1.393, 5.917, 14.756], [6.974, 5.916, 14.753], [0.008, 3.823, 16.041], [0.008, 8.017, 16.035], [2.786, 3.843, 16.091], [5.579, 3.843, 16.095], [2.788, 8.0, 16.097], [5.578, 8.0, 16.102], [6.973, 5.919, 17.49], [6.967, 1.746, 17.491], [1.393, 5.919, 17.491], [1.398, 1.745, 17.493], [4.182, 5.919, 17.46], [4.183, 1.744, 17.474], [0.008, 3.829, 18.87], [0.008, 8.011, 18.87], [2.792, 3.834, 18.877], [2.791, 8.005, 18.878], [5.573, 3.834, 18.874], [5.573, 8.005, 18.875], [6.966, 5.918, 20.248], [6.965, 1.742, 20.246], [1.398, 5.918, 20.26], [1.398, 1.743, 20.26], [4.184, 5.919, 20.248], [4.184, 1.743, 20.246]]}}, {"contact_face": "(001)", "contact_strains_percent": [-1.0, -1.0], "area_angstrom2": 69.7, "formula": "Al27As20Ga36Sb16Ti39", "electron_barrier_eV": 0.08, "hole_barrier_eV": 0.33, "interface_energy_J_per_m2": 0.46, "rough_electron_barriers_at_the_semiconductors_upper_and_lower_faces_from_the_field_in_its_middle_eV": [-0.01, 0.17], "depth_of_the_deepest_atom_whose_bonding_differs_from_the_bulks_angstrom": 4.3, "k_mesh": [4, 4, 1], "largest_force_eV_per_angstrom": 0.079, "relaxation_settled": true, "thickest_mixed_layer_angstrom": 2.0, "contact_atoms": 66, "contact_atoms_over_3.6_angstrom_from_the_semiconductors": 45, "structure_from_the_learned_potential": {"lattice_angstrom": [[8.351, 0.0, 0.0], [0.0, 8.351, 0.0], [2.881, 4.062, 39.682]], "species": ["Al", "Al", "Al", "Al", "Al", "Al", "Al", "Al", "Al", "Ti", "Ti", "Ti", "Ti", "Ti", "Ti", "Ti", "Ti", "Ti", "As", "As", "As", "As", "Ga", "Ga", "Ga", "Ga", "Ti", "Ga", "Ga", "Sb", "Sb", "Sb", "Sb", "Ga", "Ga", "Ga", "Ga", "As", "As", "As", "As", "Ga", "Ga", "Ga", "Ga", "Sb", "Sb", "Sb", "Sb", "Ga", "Ga", "Ga", "Ga", "As", "As", "As", "As", "Ga", "Ga", "Ga", "Ga", "Sb", "Sb", "Sb", "Sb", "Ga", "Ga", "Ga", "Ga", "As", "As", "As", "As", "Ga", "Ga", "Ga", "Ga", "Sb", "Sb", "Sb", "Sb", "Ga", "Ti", "Ga", "Ti", "Ga", "Ga", "Ga", "Ga", "As", "As", "As", "As", "Ti", "Ti", "Ti", "Ti", "Ti", "Ti", "Ti", "Ti", "Ti", "Al", "Al", "Al", "Al", "Al", "Al", "Al", "Al", "Al", "Ti", "Ti", "Ti", "Ti", "Ti", "Ti", "Ti", "Ti", "Ti", "Al", "Al", "Al", "Al", "Al", "Al", "Al", "Al", "Al", "Ti", "Ti", "Ti", "Ti", "Ti", "Ti", "Ti", "Ti", "Ti"], "cartesian_positions_angstrom": [[6.223, 5.672, -15.676], [6.219, 2.875, -15.657], [6.206, 0.107, -15.652], [0.642, 0.114, -15.634], [3.404, 2.888, -15.644], [3.4, 5.688, -15.648], [3.412, 0.128, -15.638], [0.657, 2.882, -15.618], [0.645, 5.667, -15.631], [4.834, 4.307, -13.705], [7.564, 7.03, -13.599], [4.831, 7.052, -13.628], [7.551, 1.479, -13.571], [7.604, 4.238, -13.579], [4.847, 1.513, -13.564], [2.016, 7.082, -13.571], [2.048, 1.525, -13.465], [2.036, 4.326, -13.514], [6.169, 5.491, -11.836], [3.615, 3.092, -11.824], [0.516, 0.044, -11.759], [3.553, 0.018, -11.789], [8.722, 2.927, -11.637], [3.342, 5.762, -11.537], [0.673, 5.634, -11.576], [6.213, 0.304, -11.524], [6.052, 2.961, -11.054], [2.168, 1.527, -10.125], [6.234, 6.933, -9.744], [-0.343, 2.257, -8.978], [8.609, 6.26, -8.899], [3.908, 6.176, -8.852], [4.454, 2.031, -8.82], [0.024, 0.066, -7.361], [0.01, 4.229, -7.274], [4.16, -0.033, -7.265], [4.158, 4.114, -7.265], [6.264, 8.351, -5.906], [6.264, 4.176, -5.906], [2.088, 0.0, -5.906], [2.088, 4.176, -5.906], [6.264, 6.264, -4.532], [6.264, 2.088, -4.532], [2.088, 6.264, -4.532], [2.088, 2.088, -4.532], [8.351, 6.264, -2.952], [0.0, 2.088, -2.952], [4.176, 6.264, -2.952], [4.176, 2.088, -2.952], [0.0, 0.0, -1.374], [0.0, 4.176, -1.374], [4.176, 0.0, -1.374], [4.176, 4.176, -1.374], [6.264, 8.351, -0.0], [6.264, 4.176, -0.0], [2.088, 0.0, -0.0], [2.088, 4.176, -0.0], [6.264, 6.264, 1.374], [6.264, 2.088, 1.374], [2.088, 6.264, 1.374], [2.088, 2.088, 1.374], [8.351, 6.264, 2.953], [0.0, 2.088, 2.953], [4.176, 6.264, 2.953], [4.176, 2.088, 2.953], [0.0, 0.0, 4.532], [0.0, 4.176, 4.532], [4.176, 0.0, 4.532], [4.176, 4.176, 4.532], [6.264, 8.351, 5.905], [6.264, 4.176, 5.905], [2.088, 0.0, 5.905], [2.088, 4.176, 5.905], [6.346, 6.301, 7.362], [6.239, 2.053, 7.27], [2.156, 6.261, 7.267], [2.042, 2.095, 7.231], [8.343, 2.343, 8.873], [4.08, 1.912, 8.879], [4.15, 6.609, 8.942], [0.187, 5.986, 9.001], [4.76, 4.233, 9.878], [1.763, 0.289, 10.024], [7.387, 8.343, 10.227], [0.817, 4.004, 11.142], [6.52, 4.169, 11.618], [3.448, 7.035, 11.711], [0.819, 6.713, 11.738], [3.559, 1.36, 11.779], [6.175, 1.515, 11.901], [6.237, 6.838, 11.911], [3.312, 4.145, 11.939], [0.891, 1.568, 12.007], [7.678, 8.362, 13.64], [7.706, 5.518, 13.667], [7.706, 2.81, 13.674], [2.143, 8.348, 13.7], [4.867, 5.537, 13.704], [4.92, 8.335, 13.745], [2.096, 5.545, 13.748], [4.892, 2.796, 13.752], [2.157, 2.809, 13.86], [0.719, 6.966, 15.761], [6.31, 6.947, 15.769], [6.319, 1.387, 15.778], [6.307, 4.176, 15.78], [3.514, 6.955, 15.783], [0.722, 1.374, 15.788], [0.709, 4.18, 15.796], [3.53, 1.37, 15.801], [3.53, 4.188, 15.818], [7.691, 5.566, 17.849], [7.692, 2.775, 17.856], [7.697, 8.344, 17.852], [4.912, 5.564, 17.851], [4.918, 2.777, 17.85], [4.916, 8.343, 17.842], [2.122, 5.568, 17.846], [2.125, 2.776, 17.833], [2.124, 8.342, 17.851], [0.735, 6.954, 19.916], [0.737, 4.169, 19.911], [0.737, 1.386, 19.916], [6.304, 6.957, 19.914], [6.302, 4.17, 19.911], [6.304, 1.385, 19.915], [3.519, 6.954, 19.909], [3.517, 4.168, 19.906], [3.52, 1.387, 19.908], [7.692, 5.559, 21.972], [7.692, 2.782, 21.976], [7.694, 8.344, 21.99], [4.909, 5.565, 21.966], [4.908, 2.781, 21.978], [4.908, 8.346, 21.974], [2.133, 5.557, 21.978], [2.131, 2.774, 21.976], [2.138, 8.34, 21.973]]}, "structure_relaxed_in_r2scan": {"lattice_angstrom": [[8.351, 0.0, 0.0], [0.0, 8.351, 0.0], [2.888, 4.063, 39.599]], "species": ["Al", "Al", "Al", "Al", "Al", "Al", "Al", "Al", "Al", "Ti", "Ti", "Ti", "Ti", "Ti", "Ti", "Ti", "Ti", "Ti", "As", "As", "As", "As", "Ga", "Ga", "Ga", "Ga", "Ti", "Ga", "Ga", "Sb", "Sb", "Sb", "Sb", "Ga", "Ga", "Ga", "Ga", "As", "As", "As", "As", "Ga", "Ga", "Ga", "Ga", "Sb", "Sb", "Sb", "Sb", "Ga", "Ga", "Ga", "Ga", "As", "As", "As", "As", "Ga", "Ga", "Ga", "Ga", "Sb", "Sb", "Sb", "Sb", "Ga", "Ga", "Ga", "Ga", "As", "As", "As", "As", "Ga", "Ga", "Ga", "Ga", "Sb", "Sb", "Sb", "Sb", "Ga", "Ti", "Ga", "Ti", "Ga", "Ga", "Ga", "Ga", "As", "As", "As", "As", "Ti", "Ti", "Ti", "Ti", "Ti", "Ti", "Ti", "Ti", "Ti", "Al", "Al", "Al", "Al", "Al", "Al", "Al", "Al", "Al", "Ti", "Ti", "Ti", "Ti", "Ti", "Ti", "Ti", "Ti", "Ti", "Al", "Al", "Al", "Al", "Al", "Al", "Al", "Al", "Al", "Ti", "Ti", "Ti", "Ti", "Ti", "Ti", "Ti", "Ti", "Ti"], "cartesian_positions_angstrom": [[6.206, 5.668, -15.673], [6.211, 2.863, -15.65], [6.186, 0.108, -15.65], [0.634, 0.119, -15.639], [3.399, 2.888, -15.647], [3.39, 5.699, -15.654], [3.408, 0.133, -15.639], [0.647, 2.883, -15.632], [0.637, 5.663, -15.642], [4.823, 4.307, -13.723], [7.546, 7.008, -13.646], [4.807, 7.055, -13.648], [7.566, 1.456, -13.59], [7.605, 4.22, -13.613], [4.835, 1.511, -13.573], [2.002, 7.098, -13.6], [2.04, 1.556, -13.496], [2.026, 4.347, -13.551], [6.183, 5.476, -11.853], [3.591, 3.091, -11.839], [0.516, 0.022, -11.786], [3.501, 0.029, -11.8], [8.708, 2.935, -11.66], [3.365, 5.749, -11.6], [0.66, 5.643, -11.596], [6.197, 0.279, -11.552], [6.041, 2.94, -11.085], [2.207, 1.618, -10.123], [6.225, 6.911, -9.743], [-0.308, 2.229, -8.995], [8.623, 6.256, -8.918], [3.856, 6.2, -8.884], [4.473, 2.055, -8.805], [0.028, 0.058, -7.364], [0.011, 4.217, -7.288], [4.161, -0.027, -7.269], [4.161, 4.147, -7.272], [6.264, 8.351, -5.906], [6.264, 4.176, -5.906], [2.088, 0.0, -5.906], [2.088, 4.176, -5.906], [6.264, 6.264, -4.532], [6.264, 2.088, -4.532], [2.088, 6.264, -4.532], [2.088, 2.088, -4.532], [8.351, 6.264, -2.952], [0.0, 2.088, -2.952], [4.176, 6.264, -2.952], [4.176, 2.088, -2.952], [0.0, 0.0, -1.374], [0.0, 4.176, -1.374], [4.176, 0.0, -1.374], [4.176, 4.176, -1.374], [6.264, 8.351, -0.0], [6.264, 4.176, -0.0], [2.088, 0.0, -0.0], [2.088, 4.176, -0.0], [6.264, 6.264, 1.374], [6.264, 2.088, 1.374], [2.088, 6.264, 1.374], [2.088, 2.088, 1.374], [8.351, 6.264, 2.953], [0.0, 2.088, 2.953], [4.176, 6.264, 2.953], [4.176, 2.088, 2.953], [0.0, 0.0, 4.532], [0.0, 4.176, 4.532], [4.176, 0.0, 4.532], [4.176, 4.176, 4.532], [6.264, 8.351, 5.905], [6.264, 4.176, 5.905], [2.088, 0.0, 5.905], [2.088, 4.176, 5.905], [6.34, 6.305, 7.369], [6.253, 2.055, 7.279], [2.137, 6.27, 7.285], [2.068, 2.091, 7.238], [8.368, 2.319, 8.886], [4.095, 1.862, 8.875], [4.144, 6.585, 8.947], [0.159, 5.998, 9.026], [4.726, 4.199, 9.908], [1.802, 0.231, 10.066], [7.434, 8.35, 10.272], [0.784, 4.006, 11.153], [6.498, 4.166, 11.672], [3.459, 7.025, 11.773], [0.838, 6.703, 11.795], [3.572, 1.354, 11.846], [6.172, 1.499, 11.931], [6.201, 6.837, 11.955], [3.292, 4.157, 11.99], [0.937, 1.572, 12.038], [7.712, 8.35, 13.666], [7.684, 5.528, 13.708], [7.686, 2.788, 13.706], [2.147, 8.345, 13.773], [4.846, 5.539, 13.769], [4.932, 8.335, 13.783], [2.083, 5.558, 13.821], [4.89, 2.799, 13.815], [2.16, 2.797, 13.912], [0.714, 6.966, 15.801], [6.306, 6.945, 15.801], [6.322, 1.384, 15.805], [6.301, 4.174, 15.806], [3.516, 6.956, 15.821], [0.717, 1.371, 15.818], [0.698, 4.175, 15.819], [3.538, 1.367, 15.833], [3.524, 4.188, 15.849], [7.684, 5.563, 17.862], [7.691, 2.778, 17.868], [7.696, 8.345, 17.861], [4.904, 5.566, 17.866], [4.918, 2.778, 17.86], [4.917, 8.343, 17.863], [2.114, 5.567, 17.854], [2.12, 2.774, 17.827], [2.125, 8.343, 17.866], [0.73, 6.953, 19.89], [0.738, 4.166, 19.886], [0.737, 1.385, 19.892], [6.304, 6.96, 19.89], [6.295, 4.172, 19.886], [6.302, 1.385, 19.89], [3.517, 6.952, 19.885], [3.509, 4.166, 19.885], [3.516, 1.392, 19.886], [7.691, 5.56, 21.902], [7.687, 2.784, 21.908], [7.695, 8.346, 21.94], [4.905, 5.571, 21.912], [4.904, 2.787, 21.915], [4.907, 8.353, 21.908], [2.129, 5.552, 21.918], [2.127, 2.77, 21.938], [2.136, 8.334, 21.912]]}}, {"contact_face": "(110)", "contact_strains_percent": [5.1, -3.1], "area_angstrom2": 69.7, "formula": "Al24As20Ga34Sb16Ti31", "electron_barrier_eV": 0.17, "hole_barrier_eV": 0.24, "interface_energy_J_per_m2": 0.41, "rough_electron_barriers_at_the_semiconductors_upper_and_lower_faces_from_the_field_in_its_middle_eV": [0.55, -0.21], "depth_of_the_deepest_atom_whose_bonding_differs_from_the_bulks_angstrom": 4.3, "k_mesh": [4, 2, 1], "largest_force_eV_per_angstrom": 0.096, "relaxation_settled": true, "thickest_mixed_layer_angstrom": 0.6, "contact_atoms": 55, "contact_atoms_over_3.6_angstrom_from_the_semiconductors": 32, "structure_from_the_learned_potential": {"lattice_angstrom": [[4.176, 4.176, 0.0], [-8.351, 8.351, 0.0], [-2.267, 3.508, 38.114]], "species": ["Ti", "Ti", "Ti", "Ti", "Ti", "Ti", "Al", "Al", "Al", "Al", "Al", "Al", "Ti", "Ti", "Ti", "Ti", "Ti", "Ti", "As", "As", "As", "Ga", "Ti", "As", "Ga", "Ga", "Ga", "Ga", "Sb", "Sb", "Sb", "Sb", "Ga", "Ga", "Ga", "Ga", "As", "As", "As", "As", "Ga", "Ga", "Ga", "Ga", "Sb", "Sb", "Sb", "Sb", "Ga", "Ga", "Ga", "Ga", "As", "As", "As", "As", "Ga", "Ga", "Ga", "Ga", "Sb", "Sb", "Sb", "Sb", "Ga", "Ga", "Ga", "Ga", "As", "As", "As", "As", "Ga", "Ga", "Ga", "Ga", "Ga", "Sb", "Sb", "Sb", "Sb", "Ga", "Ga", "Ga", "Ga", "As", "As", "As", "As", "Ti", "Ti", "Ti", "Ti", "Ti", "Ti", "Al", "Al", "Al", "Al", "Al", "Al", "Ti", "Ti", "Ti", "Ti", "Ti", "Ti", "Al", "Al", "Al", "Al", "Al", "Al", "Ti", "Ti", "Ti", "Ti", "Ti", "Ti", "Al", "Al", "Al", "Al", "Al", "Al"], "cartesian_positions_angstrom": [[3.538, 4.841, -16.393], [0.748, 7.644, -16.367], [-1.348, 5.54, -16.366], [1.451, 2.749, -16.364], [-2.021, 10.397, -16.348], [-4.121, 8.294, -16.342], [1.102, 5.205, -15.088], [-1.704, 7.945, -15.032], [-6.577, 8.665, -15.029], [-4.463, 10.758, -15.022], [-0.973, 3.102, -14.978], [-3.775, 5.877, -14.832], [3.506, 4.902, -13.602], [0.703, 7.62, -13.514], [-1.278, 5.429, -13.515], [-4.203, 8.308, -13.506], [1.506, 2.788, -13.462], [-2.013, 10.333, -13.426], [1.166, 5.171, -12.479], [-6.716, 8.651, -12.383], [-1.82, 7.821, -12.35], [-4.416, 10.853, -12.424], [-3.94, 5.941, -11.872], [-2.091, 4.226, -11.462], [-2.238, 10.424, -10.776], [2.004, 2.287, -10.714], [2.07, 6.24, -10.38], [-1.954, 6.364, -10.18], [-4.324, 6.314, -8.924], [-4.217, 10.426, -9.006], [0.063, 2.031, -8.915], [0.099, 6.281, -8.694], [-4.173, 4.26, -7.251], [-4.186, 8.393, -7.304], [0.016, -0.048, -7.308], [-0.009, 4.098, -7.264], [-2.088, 8.351, -5.906], [-6.264, 8.351, -5.906], [2.088, 4.176, -5.906], [-2.088, 4.176, -5.906], [-2.088, 6.264, -4.532], [-6.264, 6.264, -4.532], [-6.264, 10.439, -4.532], [2.088, 6.264, -4.532], [0.0, 6.264, -2.952], [-4.176, 6.264, -2.952], [-4.176, 10.439, -2.952], [0.0, 2.088, -2.952], [-4.176, 4.176, -1.374], [-4.176, 8.351, -1.374], [0.0, 0.0, -1.374], [0.0, 4.176, -1.374], [-2.088, 8.351, -0.0], [-6.264, 8.351, -0.0], [2.088, 4.176, -0.0], [-2.088, 4.176, -0.0], [-2.088, 6.264, 1.374], [-6.264, 6.264, 1.374], [-6.264, 10.439, 1.374], [2.088, 6.264, 1.374], [0.0, 6.264, 2.953], [-4.176, 6.264, 2.953], [-4.176, 10.439, 2.953], [0.0, 2.088, 2.953], [-4.176, 4.176, 4.532], [-4.176, 8.351, 4.532], [0.0, 0.0, 4.532], [0.0, 4.176, 4.532], [-2.088, 8.351, 5.905], [-6.264, 8.351, 5.905], [2.088, 4.176, 5.905], [-2.088, 4.176, 5.905], [0.521, 4.056, 9.895], [-2.15, 6.297, 7.285], [-6.309, 6.274, 7.379], [-6.141, 10.38, 7.31], [2.026, 6.282, 7.224], [-0.047, 1.822, 8.729], [-4.144, 6.772, 8.96], [-0.031, 6.401, 8.844], [-4.162, 9.996, 9.087], [2.953, 4.24, 10.356], [-3.639, 4.462, 10.392], [-3.852, 11.377, 11.896], [-3.224, 6.699, 11.964], [-6.057, 9.353, 12.196], [-0.481, 3.846, 12.165], [-1.332, 8.584, 12.144], [1.668, 6.001, 12.178], [1.969, 3.472, 13.208], [-0.128, 1.38, 13.229], [-3.663, 9.068, 13.27], [-5.671, 6.925, 13.208], [-2.927, 4.246, 13.134], [-0.78, 6.227, 13.273], [-3.952, 11.493, 14.708], [-6.06, 9.388, 14.76], [-3.248, 6.613, 14.718], [-0.456, 3.82, 14.789], [-1.163, 8.686, 14.749], [1.638, 5.933, 14.766], [-3.604, 9.046, 16.096], [1.974, 3.48, 16.095], [-5.692, 6.953, 16.078], [-0.122, 1.392, 16.102], [-2.899, 4.181, 16.08], [-0.808, 6.263, 16.106], [-3.945, 11.485, 17.509], [-1.162, 8.705, 17.514], [1.626, 5.917, 17.527], [-6.039, 9.394, 17.525], [-3.255, 6.61, 17.508], [-0.464, 3.826, 17.529], [1.974, 3.471, 18.928], [-3.608, 9.046, 18.921], [-0.82, 6.26, 18.927], [-0.116, 1.385, 18.936], [-5.688, 6.964, 18.921], [-2.905, 4.176, 18.912], [-3.951, 11.483, 20.323], [-1.172, 8.702, 20.304], [1.623, 5.903, 20.329], [-6.041, 9.394, 20.346], [-3.253, 6.618, 20.333], [-0.462, 3.821, 20.326]]}, "structure_relaxed_in_r2scan": {"lattice_angstrom": [[4.176, 4.176, 0.0], [-8.351, 8.351, 0.0], [-2.256, 3.512, 38.145]], "species": ["Ti", "Ti", "Ti", "Ti", "Ti", "Ti", "Al", "Al", "Al", "Al", "Al", "Al", "Ti", "Ti", "Ti", "Ti", "Ti", "Ti", "As", "As", "As", "Ga", "Ti", "As", "Ga", "Ga", "Ga", "Ga", "Sb", "Sb", "Sb", "Sb", "Ga", "Ga", "Ga", "Ga", "As", "As", "As", "As", "Ga", "Ga", "Ga", "Ga", "Sb", "Sb", "Sb", "Sb", "Ga", "Ga", "Ga", "Ga", "As", "As", "As", "As", "Ga", "Ga", "Ga", "Ga", "Sb", "Sb", "Sb", "Sb", "Ga", "Ga", "Ga", "Ga", "As", "As", "As", "As", "Ga", "Ga", "Ga", "Ga", "Ga", "Sb", "Sb", "Sb", "Sb", "Ga", "Ga", "Ga", "Ga", "As", "As", "As", "As", "Ti", "Ti", "Ti", "Ti", "Ti", "Ti", "Al", "Al", "Al", "Al", "Al", "Al", "Ti", "Ti", "Ti", "Ti", "Ti", "Ti", "Al", "Al", "Al", "Al", "Al", "Al", "Ti", "Ti", "Ti", "Ti", "Ti", "Ti", "Al", "Al", "Al", "Al", "Al", "Al"], "cartesian_positions_angstrom": [[3.539, 4.85, -16.39], [0.743, 7.658, -16.377], [-1.335, 5.546, -16.388], [1.457, 2.763, -16.379], [-2.006, 10.394, -16.368], [-4.12, 8.301, -16.365], [1.103, 5.223, -15.086], [-1.698, 7.937, -15.042], [-6.583, 8.666, -15.056], [-4.451, 10.766, -15.045], [-0.974, 3.109, -15.001], [-3.762, 5.88, -14.844], [3.523, 4.915, -13.611], [0.721, 7.63, -13.489], [-1.279, 5.41, -13.523], [-4.209, 8.342, -13.541], [1.507, 2.801, -13.471], [-1.99, 10.312, -13.437], [1.16, 5.155, -12.47], [-6.664, 8.67, -12.404], [-1.825, 7.826, -12.374], [-4.394, 10.852, -12.426], [-3.918, 5.994, -11.911], [-2.101, 4.249, -11.44], [-2.257, 10.349, -10.773], [1.992, 2.381, -10.705], [2.055, 6.251, -10.386], [-2.013, 6.367, -10.136], [-4.363, 6.313, -8.879], [-4.238, 10.419, -8.99], [0.061, 2.029, -8.913], [0.075, 6.268, -8.696], [-4.17, 4.248, -7.247], [-4.185, 8.402, -7.286], [0.02, -0.056, -7.301], [-0.015, 4.09, -7.258], [-2.088, 8.351, -5.906], [-6.264, 8.351, -5.906], [2.088, 4.176, -5.906], [-2.088, 4.176, -5.906], [-2.088, 6.264, -4.532], [-6.264, 6.264, -4.532], [-6.264, 10.439, -4.532], [2.088, 6.264, -4.532], [0.0, 6.264, -2.952], [-4.176, 6.264, -2.952], [-4.176, 10.439, -2.952], [0.0, 2.088, -2.952], [-4.176, 4.176, -1.374], [-4.176, 8.351, -1.374], [0.0, 0.0, -1.374], [0.0, 4.176, -1.374], [-2.088, 8.351, -0.0], [-6.264, 8.351, -0.0], [2.088, 4.176, -0.0], [-2.088, 4.176, -0.0], [-2.088, 6.264, 1.374], [-6.264, 6.264, 1.374], [-6.264, 10.439, 1.374], [2.088, 6.264, 1.374], [0.0, 6.264, 2.953], [-4.176, 6.264, 2.953], [-4.176, 10.439, 2.953], [0.0, 2.088, 2.953], [-4.176, 4.176, 4.532], [-4.176, 8.351, 4.532], [0.0, 0.0, 4.532], [0.0, 4.176, 4.532], [-2.088, 8.351, 5.905], [-6.264, 8.351, 5.905], [2.088, 4.176, 5.905], [-2.088, 4.176, 5.905], [0.594, 4.065, 9.916], [-2.165, 6.298, 7.292], [-6.358, 6.266, 7.337], [-6.152, 10.376, 7.307], [2.026, 6.285, 7.236], [-0.052, 1.828, 8.757], [-4.227, 6.726, 8.905], [-0.031, 6.416, 8.856], [-4.175, 9.906, 9.041], [3.035, 4.182, 10.352], [-3.614, 4.502, 10.358], [-3.828, 11.417, 11.954], [-3.175, 6.692, 12.015], [-6.037, 9.39, 12.17], [-0.458, 3.846, 12.221], [-1.297, 8.604, 12.157], [1.66, 6.016, 12.268], [1.972, 3.508, 13.196], [-0.127, 1.384, 13.234], [-3.648, 9.074, 13.268], [-5.659, 6.948, 13.197], [-2.916, 4.252, 13.104], [-0.748, 6.218, 13.325], [-3.951, 11.519, 14.717], [-6.053, 9.399, 14.756], [-3.232, 6.614, 14.728], [-0.45, 3.821, 14.814], [-1.152, 8.689, 14.762], [1.657, 5.939, 14.805], [-3.606, 9.067, 16.096], [1.986, 3.485, 16.103], [-5.678, 6.953, 16.08], [-0.111, 1.408, 16.105], [-2.897, 4.194, 16.092], [-0.792, 6.258, 16.118], [-3.933, 11.497, 17.511], [-1.154, 8.709, 17.533], [1.636, 5.925, 17.55], [-6.036, 9.395, 17.532], [-3.249, 6.616, 17.513], [-0.456, 3.83, 17.549], [1.988, 3.474, 18.938], [-3.605, 9.058, 18.922], [-0.81, 6.27, 18.945], [-0.108, 1.387, 18.943], [-5.684, 6.977, 18.925], [-2.897, 4.19, 18.939], [-3.937, 11.489, 20.342], [-1.165, 8.715, 20.319], [1.64, 5.913, 20.345], [-6.029, 9.395, 20.361], [-3.244, 6.63, 20.351], [-0.456, 3.823, 20.337]]}}], "notes_on_the_results": {"notes": ["the chemical potentials given are in the middle of the range that the two crystals allow; the search could add or remove atoms at those, as if from a reservoir, and the interface energy includes what that gained; had the two crystals been their only source, with pure elements left over, the same cells would give about 1.1 J/m², or less if those elements reacted in turn", "at electron barriers under 0.19 eV the Fermi level is inside r²SCAN's own conduction band, whose electrons may hold the barrier up", "at hole barriers under −0.03 eV the Fermi level is inside r²SCAN's own valence band, whose holes may hold the barrier up", "in 1 of its 3 cells the two crystals have mixed, so the interface isn't abrupt: the barrier there is that of the mixed layer found, and not of the contact's own crystal and face, and the interface energy includes the heat of that reaction, as far as this thin cell and short search let it go"]}, "run_times": ["structure search with the learned potential PET-MAD, 8 runs (123 to 142 atoms): 531 to 996 s each on 16 vCPUs (AMD EPYC, Intel Xeon).", "r²SCAN relaxation in our DFT code, 3 runs (125 to 138 atoms): 126 to 152 s each on 16 vCPUs (AMD EPYC, Intel Xeon).", "r²SCAN single point in our DFT code (125 atoms): 895 s on 16 vCPUs (Intel Xeon).", "r²SCAN single point in our DFT code, 2 runs (125 to 138 atoms): 120 to 298 s each on 16 vCPUs (AMD EPYC, Intel Xeon)."]}